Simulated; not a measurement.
{"formula": "Ba7Nb6O21", "space_group": "R-3m", "property": "band gap", "method": {"name": "HSE06, without phonons or spin–orbit coupling", "program": "dft", "known_error": "In our tests HSE06 closed several narrow gaps, of up to 0.3 eV, and an optical one of 0.75 eV. A zero can also be false where the real crystal has a lower symmetry."}, "notes": ["The calculation keeps the crystal's symmetry, so it could miss a gap that needs orbitals or charges to order, or atoms to pair."], "structure": {"cell": {"a": 5.805, "c": 49.667}, "sites": [["Ba", "3a", 0, 0, 0], ["Ba", "6c", 0, 0, 0.1498], ["Ba", "6c", 0, 0, 0.2355], ["Ba", "6c", 0, 0, 0.382], ["Nb", "6c", 0, 0, 0.0723], ["Nb", "6c", 0, 0, 0.3097], ["Nb", "6c", 0, 0, 0.4562], ["O", "9e", 0.5, 0, 0], ["O", "18h", 0.1635, 0.8365, 0.4731], ["O", "18h", 0.1647, 0.8353, 0.0931], ["O", "18h", 0.1658, 0.8342, 0.9532]], "relaxed_in": "r²SCAN", "starting_structure": "a guess, made by putting other elements into another crystal's structure, and relaxing or resizing it with learned potentials"}, "values": {"band_gap_eV": 0.0}, "ground_state": {"method": "r²SCAN", "program": "dft", "energy_above_hull_meV_per_atom": 0, "band_gap_eV": 0.0, "magnetic_order": "none"}, "notes_on_the_results": {"notes": ["The remaining notes are on the crystal's structure and ground state.", "The ground state's Fermi level lies about 0.4 eV above a gap of about 2.7 eV, with 2 electrons between them for every 34 atoms."]}, "run_times": {"this_property": ["HSE06 single point with band energies (34 atoms, 49 k-points, bands at 5 k-points): 4.9 min on 32 vCPUs (AMD EPYC).", "HSE06 single point (34 atoms, 49 k-points): 4.5 min on 16 vCPUs (AMD EPYC).", "Together these used 3.8 vCPU-hours."]}}